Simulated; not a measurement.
{"formula": "SrLa2Al2O7", "space_group": "I4/mmm", "property": "point defect", "of": {"defect": "Sr vacancy"}, "method": {"name": "HSE06 supercell at one k-point, with the atoms held where r²SCAN left them after a search in PBEsol, and corrected for its size", "program": "VASP 6.6.1, with our DFT code for the band gap and the permittivities, and pydefect 0.10.1 for the correction", "known_error": "This sort of defect wasn't checked systematically, but donors' levels deeper than 0.1 eV were 0.3 eV from measured ones on average, and anion vacancies' 0.5 eV; it binds localised holes less deeply than our study in r²SCAN, by up to 2 eV in the widest gaps."}, "notes": ["Charges from +2 to −2 were calculated, in a supercell of 108 atoms whose images lie 11.3 Å apart. There, at one mean-value k-point, away from Γ, VASP relaxed 24 defect structures with PBEsol, and then, with r²SCAN, the best at each charge that the defect held. A relaxation stops, often at its first step in the second functional, once it is predicted to gain under 4 meV more in the first or 8 meV in the second, and that gain is counted. One that runs out of steps may have up to 50 meV left. The size correction (after Kumagai and Oba) uses a static permittivity of 20 to 26 by axis.", "At a charge of 0 or above, the vacancy's holes can bond the anions around it in many ways. So further starting structures brought those anions together, or moved one towards the empty site. The most promising new structures, if any, were also relaxed in r²SCAN, and count where it finds them clearly lower. A still lower one isn't ruled out. Much of the conduction-band bottom lies on La, whose 4f levels r²SCAN misplaces, so the defect's levels are less sure than usual.", "Only the nearest neighbours are listed, so longer bonds may be left out.", "The remaining notes are on the crystal's structure and ground state.", "The gap in r²SCAN is typically 20 to 30% too narrow, by our tests."], "caution": "Some of these results are doubtful; see the notes after them.", "values": {"host_band_gap_eV": 4.38, "stable_charges": null, "transition_levels": [{"charges": "+2/-1", "above_valence_band_eV": null, "below_conduction_band_eV": null}, {"charges": "-1/-2", "above_valence_band_eV": null, "below_conduction_band_eV": null}]}, "structure": {"cell": {"a": 3.751, "c": 20.582}, "sites": [["Sr", "2a", 0, 0, 0], ["La", "4e", 0, 0, 0.1801], ["Al", "4e", 0, 0, 0.4107], ["O", "2b", 0, 0, 0.5], ["O", "4e", 0, 0, 0.2992], ["O", "8g", 0, 0.5, 0.099]], "relaxed_in": "r²SCAN", "starting_structure": "a calculated one from the Materials Project"}, "ground_state": {"method": "r²SCAN", "program": "our DFT code", "energy_above_hull_meV_per_atom": 8, "magnetic_order": "none"}, "notes_on_the_results": {"notes": ["VASP then ran HSE06 on four of the defect's structures and on the perfect cell, with the atoms held. Those are the states that were stable in r²SCAN or might become so, and the hybrid hasn't tested any other charge. The valence-band top is the perfect cell's highest level, moved by r²SCAN's step from its k-point to the true top, and the gap of 4.4 eV is HSE06's by our DFT code.", "As the Fermi level rises through the gap, the defect's charge seems to go from +2 to −1, then −2. (+2/−1) isn't settled: at a charge of −1, the study in r²SCAN, with self-interaction taken out, traps its hole, and the hybrid binds it less than that study does, and by under 0.6 eV if at all, on a structure from that study. The charge of +2 may not be stable at all, since the state at a charge of −1 may lie lower. (−1/−2) isn't settled: at a charge of −1, the study in r²SCAN, with self-interaction taken out, traps its hole, and the hybrid binds it less than that study does, and by under 0.6 eV if at all, on a structure from that study. Whatever that state's energy, the charges 0 and −2 cross 0.35 eV above the valence-band top and 4.02 eV below the conduction-band bottom.", "Counting from the valence-band top, the study from r²SCAN's energies, in the same gap, has (+2/−1) unsettled at 0.12 eV; (−1/−2) at 1.08 eV. That study's energy at a charge of −1 isn't plain r²SCAN's, whose self-interaction tends to spread a carrier. The trapped hole's energy is taken from its orbital, as calculated in the same structure without that carrier. Not all of that study's levels are settled.", "At a charge of −2, its 12 nearest O (at first 2.65 to 2.77 Å away) move about 0.05 Å outwards, and its 8 nearest Al (at first 3.23 Å away) move about 0.05 Å inwards. At a charge of +2, one O atom nearby moves 2.1 Å towards the site, and then has 2 O at 1.48 Å.", "At a charge of +2, HSE06 leaves a force of 1.2 eV/Å, net of any in the perfect cell, on an atom, so that state might gain up to some tenths of an eV by relaxing. With self-interaction taken out, the study in r²SCAN traps a hole 1.08 eV from the valence-band top, at a charge of −1. Methods can differ by half an eV or more on such a carrier, even on one structure.", "These further numbers aren't settled. A state at a charge of −1 isn't counted, since a carrier is bound less than in r²SCAN with its self-interaction taken out. If it is counted, then by HSE06's own states, at +2, 0, −1 and −2, (+2/−1) lies 0.39 eV above the valence-band top, and (−1/−2) lies 0.47 eV above the valence-band top.", "HSE06 often makes so wide a gap too narrow, by a few tenths of an eV or, in the widest, by over 2 eV, so levels may lie further from one edge or both than is given, and one just inside the true gap may be missed."]}, "run_times": {"this_property": ["Our DFT code, r²SCAN single point (12 atoms, 72 k-points): 7 s on 4 vCPUs (Intel Xeon Platinum 8488C).", "Our DFT code, HSE06 single point with band energies (12 atoms, 49 k-points, bands at 4 k-points): 49 s on 16 vCPUs (AMD EPYC).", "Our DFT code, r²SCAN single point with band energies (12 atoms, 144 k-points, bands at 4 k-points): 8 s on 4 vCPUs (Intel Xeon).", "Our DFT code, r²SCAN DFPT Γ-point phonons, permittivity and Born charges with their ground state (12 atoms, 72 k-points, further k-points of its own for the field's response): 82 s on 4 vCPUs (Intel Xeon Platinum 8124M).", "pydefect, finite-size charge corrections, 28 runs: 2 to 4 s each on 4 vCPUs, summing to 73 s.", "Its runs, timed or not, include those on the perfect crystal, and the semilocal search for the defect's structures."]}}